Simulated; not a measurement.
{"formula": "SrAg2Au", "space_group": "Cmcm", "property": "optical response and colour of a metal", "method": {"name": "r²SCAN", "program": "dft", "known_error": "In our tests on 21 metals, its reflectance near 633 nm missed the measured one by 4 percentage points in the median, but by 19 to 28 in copper, TiN and AuAl₂, and in an earlier test by 38 in VN."}, "notes": ["The spectrum is that of independent particles, without local fields or spin–orbit coupling. The free electrons' damping isn't calculated, but taken as 0.1 eV. The transitions between bands are smeared by 0.1 eV, and their lifetimes, which would smooth peaks and dips, are left out.", "A reflectance is a flat surface's at normal incidence, and the colour is that of its mirror reflection in daylight. They and ε are means over polarisations. The film is free-standing and has that mean ε, and the sunlight is AM1.5G. The sphere is far smaller than the wavelength, and a value for a range is a mean over photon energy. The dip is the lowest clear local minimum from 390 to 750 nm, and its place is only rough.", "r²SCAN puts the filled d bands of Ag and Au too high, so any transitions from them begin too low, in a true metal by some tenths of an eV.", "The lowest plasmon is taken as the first energy at which ε₁ rises through zero with an ε₂ under 2, or under 5 if that zero is sharp. The strongest peak of energy loss can lie far higher."], "structure": {"cell": {"a": 4.655, "b": 10.626, "c": 7.451}, "sites": [["Sr", "4c", 0, 0.0815, 0.25], ["Ag", "8f", 0, 0.3731, 0.0599], ["Au", "4c", 0, 0.7885, 0.25]], "relaxed_in": "r²SCAN", "starting_structure": "a calculated one from the Alexandria database"}, "values": {"unscreened_plasma_energy_of_free_electrons_eV": 4.35, "least_unscreened_plasma_energy_over_polarisations_eV": 3.19, "polarisation_of_plasmon_and_onset": "along c", "lowest_plasmon_eV": 6.77, "interband_onset_eV": null, "reflectance_percent": {"450 nm": 65, "550 nm": 61, "633 nm": 64, "650 nm": 65}, "permittivity_at_633_nm": {"ε1": -9.2, "ε2": 14}, "dip_in_reflectance": {"wavelength_nm": 530, "reflectance_percent": 60}, "interband_ε2": {"0.5 eV": 42, "0.75 eV": 53, "1 eV": 32, "1.25 eV": 25, "1.5 eV": 23, "2 eV": 13, "3 eV": 4.6, "5 eV": 4.2}, "plasmonic_quality_−ε1/ε2_at_633_nm": 0.65, "colour_CIELAB": {"L*": 83, "a*": 3, "b*": -2, "C*": 3}, "sunlight_absorbed_by_an_opaque_piece_percent": 35, "daylight_through_a_10_nm_film_percent": 32, "width_of_hyperbolic_range_eV": 0.0, "absorption_of_a_small_sphere_in_water_um2_per_um3": {"400 to 700 nm": 27, "700 to 1350 nm": 5.0}, "mean_interband_ε2_from_800_to_2500_nm": 36}, "ground_state": {"method": "r²SCAN", "program": "dft", "energy_above_hull_meV_per_atom": 35, "magnetic_order": "none"}, "notes_on_the_results": {"notes": ["The free electrons' plasma energy is 4.35 eV (4.4 along a, 3.2 along b and 5.2 along c). The plasmon is given for light polarised along c, where the crystal conducts best. That polarisation's ε₁ first rises through zero at 4.34 eV, but with an ε₂ of 3.5 that is too damped to count as a plasmon. With such a loss a zero counts only if its width is under a fifth of its energy, and this one's width is 3.28 eV. The lowest zero that is sharp, or has little loss, is the plasmon at 6.77 eV. By axis, the lowest plasmons are: none under 8 eV (a zero at 4.15 eV is too damped) along a, none under 8 eV (a zero at 0.40 eV is too damped) along b and 6.77 eV (a zero at 4.34 eV is too damped) along c.", "Up to 8 eV, the mean ε₂ of the transitions between bands has local peaks of 54 at 0.7 eV and 4.4 at 4.7 eV. For light polarised along c, the ε₂ of the transitions between bands is already over 1 at 0.3 eV, the lowest energy that is looked at, so no onset is given. A clear window, in which it stays under 1 just above the plasmon, is looked for only where the plasmon lies under 5 eV.", "At 633 nm, by axis, ε is −8.9 + 17i along a, −6.8 + 14i along b and −12 + 12i along c. Depending on the polarisation, it reflects 63% along a, 60% along b and 70% along c, a contrast of 10 points.", "Between 0.5 and 5 eV, a small sphere of it in water absorbs with its most prominent peak at 3.44 eV, where its cross-section for each volume is 97 μm² per μm³ and ε is −2.5 + 2.7i for the polarisation that absorbs most. The sphere's plasmon needs ε₁ near −3.5 and a small ε₂.", "From 4.35 eV to 5.55 eV, ε₁ is negative for one polarisation and positive for another, and that is the widest of several such stretches. But to count as hyperbolic it has to be larger in size than ε₂ in both, and no such range is 0.05 eV wide. Within that stretch it comes nearest at 4.80 eV, where ε is −0.93 + 4.1i along a, 1.3 + 4.7i along b and −0.20 + 4.3i along c."]}, "run_times": {"this_property": ["r²SCAN single point with independent-particle optics (8 atoms, 320 k-points, 80-point k-mesh for the optics, 131 bands, k·p interpolation between the k-points): 2.4 min on 4 vCPUs (Intel Xeon)."]}}